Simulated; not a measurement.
{"formula": "Bi2O(SO4)2", "space_group": "P-1", "property": "band gap under pressure", "method": {"name": "r²SCAN, from cells of slightly less and more volume with the shape and atoms relaxed, at 0 K", "program": "dft", "known_error": "In our tests of r²SCAN on nine mostly stiff crystals without moments, the gap's dE/d ln V was on average 1.0 eV from the measured one and its dE/dP 7 meV per GPa, though a soft crystal's error per GPa can be many times that."}, "notes": ["The slopes leave out spin–orbit coupling, which can change them.", "The remaining notes are on the crystal's structure and ground state.", "With spin–orbit coupling a gap in r²SCAN is usually too narrow, so it needn't be nearer the real one than the gap without."], "caution": "The crystal's structure or ground state is in some doubt; see the notes after the results.", "values": {"gap_slope_with_pressure_meV_per_GPa": 46.6, "gap_slope_with_log_volume_eV": -1.95, "least_direct_gap_slope_with_log_volume_eV": -1.4, "hydrostatic_bulk_modulus_GPa": 41.9}, "structure": {"cell": {"a": 6.752, "b": 11.268, "c": 14.283, "alpha": 79.68, "beta": 88.19, "gamma": 89.53}, "sites": [["Bi", "2i", 0.1561, 0.0062, 0.3629], ["Bi", "2i", 0.1679, 0.4571, 0.8447], ["Bi", "2i", 0.2242, 0.1359, 0.8696], ["Bi", "2i", 0.2493, 0.3676, 0.6217], ["Bi", "2i", 0.321, 0.2688, 0.0888], ["Bi", "2i", 0.3195, 0.7034, 0.6257], ["S", "2i", 0.1844, 0.8133, 0.8141], ["S", "2i", 0.2005, 0.314, 0.3298], ["S", "2i", 0.2562, 0.6675, 0.401], ["S", "2i", 0.263, 0.9462, 0.1152], ["S", "2i", 0.3176, 0.5728, 0.0793], ["S", "2i", 0.3354, 0.0822, 0.5839], ["O", "2i", 0.0215, 0.7765, 0.8841], ["O", "2i", 0.0411, 0.2915, 0.404], ["O", "2i", 0.0951, 0.5971, 0.3708], ["O", "2i", 0.1068, 0.8897, 0.0689], ["O", "2i", 0.1071, 0.8706, 0.7199], ["O", "2i", 0.1293, 0.3758, 0.2386], ["O", "2i", 0.1633, 0.6255, 0.1334], ["O", "2i", 0.1832, 0.7876, 0.4147], ["O", "2i", 0.1959, 0.0097, 0.5352], ["O", "2i", 0.1947, 0.3043, 0.7694], ["O", "2i", 0.1811, 0.9776, 0.206], ["O", "2i", 0.2153, 0.1269, 0.6594], ["O", "2i", 0.2266, 0.4677, 0.042], ["O", "2i", 0.2326, 0.2783, 0.9486], ["O", "2i", 0.2533, 0.5237, 0.6871], ["O", "2i", 0.2906, 0.1943, 0.3148], ["O", "2i", 0.2959, 0.703, 0.7941], ["O", "2i", 0.3245, 0.06, 0.0509], ["O", "2i", 0.3233, 0.8918, 0.8497], ["O", "2i", 0.327, 0.6018, 0.4952], ["O", "2i", 0.3646, 0.3808, 0.3634], ["O", "2i", 0.3842, 0.6607, 0.9955], ["O", "2i", 0.4159, 0.1832, 0.5157], ["O", "2i", 0.4225, 0.6781, 0.3308], ["O", "2i", 0.4301, 0.8624, 0.135], ["O", "2i", 0.4826, 0.5243, 0.1399], ["O", "2i", 0.4943, 1.0007, 0.6275]], "relaxed_in": "r²SCAN", "starting_structure": "a measured one from the Crystallography Open Database"}, "ground_state": {"method": "r²SCAN", "program": "dft", "energy_above_hull_meV_per_atom": 0, "band_gap_eV": 4.37, "band_gap_with_spin_orbit_eV": 3.5, "magnetic_order": "none"}, "notes_on_the_results": {"notes": ["With 2% less and more volume (steps of 0.02 in ln V), and the shape and atoms relaxed, the pressure changes by +0.91 and −0.76 GPa, which is a bulk modulus of 41.9 GPa. Each 1% of volume changes a by 0.26%, b by 0.37% and c by 0.41%, and the angles too.", "The r²SCAN gap changes by +38 meV when squeezed and by −40 meV when stretched, so dE/d ln V is −1.95 eV and dE/dP is 46.6 meV per GPa.", "The least direct gap changes by +29 meV when squeezed and by −27 meV when stretched, so its dE/d ln V is −1.40 eV and its dE/dP is 33.4 meV per GPa.", "The remaining notes are on the crystal's structure and ground state.", "The ground state's band edges weren't searched for again with spin–orbit coupling, so its gap with that may be too wide.", "Without spin–orbit coupling, a wide gap in r²SCAN of an oxide of Bi is typically within about 10% of the measured edge of absorption."]}, "run_times": {"this_property": ["r²SCAN relaxation in a fixed cell, 9 runs (78 atoms, 48 k-points): from 3.2 min (5 steps) to 7.3 min (9 steps) on 16 vCPUs (AMD EPYC), summing to 51 min.", "r²SCAN single point with band energies, 3 runs (78 atoms, 12 k-points): from 52 s to 65 s (both of those: bands at 33 k-points) on 16 vCPUs (AMD EPYC), summing to 3.0 min.", "Together these used 15 vCPU-hours."]}}